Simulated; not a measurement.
{"formula": "Ga2Sn2S5", "space_group": "Pna2_1", "property": "spin–orbit splittings at the band edges", "method": {"name": "r²SCAN with spin–orbit coupling", "program": "dft", "known_error": "In our tests on 11 semiconductors with no atom heavier than tellurium, r²SCAN's split-off energies were typically 5% under the measured ones (in Carrier and Wei, arXiv:cond-mat/0403409), while its gaps are usually too narrow, and its spin splittings have had only one test against measurement (Sakano et al., arXiv:1205.3005)."}, "notes": ["The bands, and so the gap, were made self-consistent with spin–orbit coupling, with no atom moved.", "Coordinates of k are in the reciprocal axes of the conventional cell.", "The remaining notes are on the crystal's structure and ground state.", "The gap in r²SCAN is typically 20 to 30% too narrow, by our tests."], "values": {"r²SCAN_gap_without_the_coupling_eV": 1.98, "r²SCAN_gap_with_the_coupling_eV": 1.92, "valence_top_at": "near k = (0, 0.17, 0)", "conduction_bottom_at": "near k = (0.5, 0.33, 0.04)", "valence_spin_splitting_meV": 1, "conduction_spin_splitting_meV": 58}, "measured": ["Measured on Ga2Sn2S5 (orthorhombic): band gap 2.02 eV.", "Measured on Ga2Sn2S5 (orthorhombic): band gap 2.14 eV."], "structure": {"cell": {"a": 12.554, "b": 6.328, "c": 10.973}, "sites": [["Ga", "4a", 0.1815, 0.1546, 0], ["Ga", "4a", 0.2307, 0.6471, 0.1663], ["Sn", "4a", 0.0215, 0.4469, 0.5256], ["Sn", "4a", 0.0377, 0.0496, 0.297], ["S", "4a", 0.0059, 0.1438, 0.0588], ["S", "4a", 0.0597, 0.6469, 0.2416], ["S", "4a", 0.1736, 0.9802, 0.8157], ["S", "4a", 0.2131, 0.4904, 0.6424], ["S", "4a", 0.228, 0.4956, 0.9799]], "relaxed_in": "r²SCAN", "starting_structure": "a measured one from the Crystallography Open Database"}, "ground_state": {"method": "r²SCAN", "program": "dft", "energy_above_hull_meV_per_atom": 0, "magnetic_order": "none"}, "notes_on_the_results": {"notes": ["Without the coupling, neither edge is a threefold level that lies clear of the other bands, so no split-off energy is given.", "Spins at the valence edge: the band's two branches lie 1.3 meV apart. The edge lies 0.166 Å⁻¹ from Γ, where time reversal makes them meet, and 8.8 meV higher than the band there. That is more than the splitting, so the edge has been moved by something else, and no linear coefficient describes it.", "Spins at the conduction edge: the next level's spin isn't opposed to the edge's. The edge and the nearest level with an opposed spin lie 58 meV apart. The edge lies 0.167 Å⁻¹ from the zone-boundary point k = (0.5, 0.5, 0), where time reversal makes them meet, and 235 meV lower than the band there. That is more than the splitting, so the edge has been moved by something else, and no linear coefficient describes it."]}, "run_times": {"this_property": ["r²SCAN+SOC single point with band energies (36 atoms, 12 k-points, with a search for the band edges over many further k-points): 6.4 min on 16 vCPUs (AMD EPYC)."]}}